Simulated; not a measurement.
{"step": "CH2CH* → CH2C* + H*", "face": "RhAl(110)", "about": "Part of a network of reactions for the thermal atomic layer deposition of RhAl on itself. The slab was cut from the crystal at rev-vdW-DF2's lattice (a = 2.990 Å), and is 6.4 Å thick, with its lowest 50% of atoms held and Al and Rh outermost. In rev-vdW-DF2 it had the lowest surface energy of 8 endings of 5 low-index faces that aren't polar, each in its smallest cell, at chemical potentials midway between those of the film's equilibria with its two neighbouring solids. In rev-vdW-DF2's tests of this slab with Cl, CO and an adatom, a finer k-mesh than the energies' moved an energy of adsorption by up to 0.04 eV (2.3%), a wider cell (where the site was the same) by 0.009 eV (0.5%), and more held layers by 0.06 eV (3.7%), where the percentages are of those energies' mean size.", "method": "Plane-wave PAW DFT in our DFT code. rev-vdW-DF2 made the structures and vibrations, from starts that learned potentials proposed, and r²SCAN+rVV10, optB88-vdW and RPBE are single points on those structures. optB88-vdW is close kin to rev-vdW-DF2, so their agreement shows little, and RPBE has no dispersion, so it binds large fragments too weakly. A star marks what is adsorbed. Each fragment is alone in its cell on a clean face, where a film that grows is crowded and rough. Energies are electronic, with no zero-point energy unless they say so. The slab is Al32Rh32, with its lowest 32 atoms held, in a cell of 1.01 nm² by 22.5 Å, with a dipole correction. Its k-mesh is 2×2 shifted for structures and 3×3 for energies, which are extrapolated from a Gaussian smearing of 0.2 eV. Each energy had a search for lower electronic states. rev-vdW-DF2's also tested for a magnet, and the other methods have spin only where it found one. Wavenumbers are with the slab held still, so by the reduced mass the stretch of a bond to one of its atoms is too low, by up to about half where that atom is much the lighter. Reactants and products are each at their lowest found, and apart, from runs that aren't among those timed here. Atoms count as bonded within 1.22 times the sum of their covalent radii plus 0.1 Å, and hollows of different stacking aren't told apart.", "search": "The learned potential PET-MAD began 18 scans and 40 guesses with the bonds half made, and refined the lowest, which it also tried at 24 other places. Another learned potential climbed from 32 copies of the lowest tops. DFT tried 2 of the lowest paths, and a lower one may exist. Moves between sites and conformers are taken to be faster than the step. One calculator jumped between all these structures, which is the likely cause of any warning on its trajectory's energy.", "known_errors": ["Against 15 barriers of small molecules on Ru, Rh, Ir and NiAl, derived from measurements (three are those of functionals that match molecular beams, one of them RPBE), the mean absolute error was 0.41 eV (46% of the mean size) in rev-vdW-DF2, 0.50 (55%) in r²SCAN+rVV10, 0.35 (39%) in optB88-vdW and 0.16 (18%) in RPBE. On average rev-vdW-DF2 put the 7 from the gas 0.56 eV (77%) too low, the 5 splittings on the surface 0.29 eV (31%) too low and the 3 recombinations 0.28 eV (22%) too high. In rev-vdW-DF2, 29 differences between them of over 0.2 eV (0.87 on average) were 58% off, and 86% had the right sign. So rev-vdW-DF2 missed our pass mark (0.2 eV and 25%, with differences under 50% off and 85% right in sign). RPBE met it. Trends between faces are barely tested. No measured case had a halogen, a precursor or a large ligand, or was on Mo or a silicide.", "A random 162 steps were searched again on PET-MAD alone, about three times as hard and from another seed. In rev-vdW-DF2 its top was over 0.1 eV lower (about 14% of a typical barrier) in 24, and that much higher in 11. Only 10 of the lower ones were converged saddles that lead to the products, and those were at most 0.5 eV lower.", "As a test of the program alone, VASP made r²SCAN+rVV10 single points on the same structures for 1099 steps of smaller fragments without spin. Its barriers differed from our DFT code's by a mean 0.004 eV (0.6% of their mean size), and by at most 0.03."], "outcome": "The top is a saddle that was converged on DFT's forces, with a negative curvature along its mode. DFT relaxations from its two sides gave the structures before and after it. Those could stop at 0.05 eV/Å, so either may be a shelf and no true minimum.", "top_above_the_reactants_eV": {"rev-vdW-DF2": 0.51, "r²SCAN+rVV10": 0.53, "optB88-vdW": 0.5, "RPBE": 0.63, "range": "0.13 eV, 24% of their mean size (0.03 eV without RPBE)"}, "reaction_energy_eV": {"rev-vdW-DF2": 0.13, "r²SCAN+rVV10": 0.15, "optB88-vdW": 0.12, "RPBE": 0.25, "range": "0.13 eV, 80% of their mean size (0.03 eV without RPBE)", "signs": "agree"}, "rates": {"about": "By transition-state theory, at kT/h over the highest in free energy of the top and the two sides, with no tunnelling, diffusion or count of equivalent paths. Where two fragments meet, a constant is per site, and is to be multiplied by both coverages. The adsorbate's atoms vibrate harmonically on a rigid slab, with imaginary modes and those under 50 cm⁻¹ raised to that, which understates the entropy of what is loosely bound.", "°C": [200, 300, 400], "forward": {"rev-vdW-DF2_zero_point_change_to_the_top_eV": -0.13, "rev-vdW-DF2_prefactor_over_the_top_at_300_°C_per_s": "8.3e+12", "log10_rate_constant_per_s": {"rev-vdW-DF2": [8.9, 9.6, 10.2], "r²SCAN+rVV10": [8.6, 9.4, 10.0], "optB88-vdW": [8.9, 9.7, 10.2], "RPBE": [7.6, 8.6, 9.3], "range": [1.3, 1.1, 0.9], "range_without_RPBE": [0.3, 0.3, 0.2]}}, "backward": {"rev-vdW-DF2_zero_point_change_to_the_top_eV": 0.01, "rev-vdW-DF2_prefactor_over_the_top_at_300_°C_per_s": "9.0e+12", "log10_rate_constant_per_s": {"rev-vdW-DF2": [8.8, 9.6, 10.1], "r²SCAN+rVV10": [8.8, 9.5, 10.1], "optB88-vdW": [8.8, 9.6, 10.1], "RPBE": [8.8, 9.6, 10.1], "range": [0.0, 0.1, 0.0], "range_without_RPBE": [0.0, 0.1, 0.0]}}}, "in_rev-vdW-DF2": {"apart": {"CH2CH*": "C to 1 Al and 2 Rh; C to 1 Rh", "CH2C*": "C to 1 Al and 2 Rh; C to 1 Rh", "H*": "H to 1 Al and 2 Rh"}, "along_the_path": {"before": {"eV_against_the_top_on_the_structures_mesh": -0.41, "parting_C1–H2_Å": 1.14, "bonded": "C to 1 Al and 2 Rh; C to 1 Rh"}, "top": {"eV_against_the_top_on_the_structures_mesh": 0.0, "parting_C1–H2_Å": 1.71, "bonded": "C to 1 Al and 2 Rh; H to 1 Rh; C to 1 Rh"}, "after": {"eV_against_the_top_on_the_structures_mesh": -0.34, "parting_C1–H2_Å": 3.14, "bonded": "C to 1 Al and 2 Rh; H to 2 Rh; C to 1 Rh"}}, "at_the_top": {"bonds_to_the_slab_Å": {"C1–Al(s)": [1.95], "C1–Rh(s)": [2.12, 2.17], "H2–Rh(s)": [1.63], "C3–Rh(s)": [2.32]}, "own_bonds_Å": {"C1–C3": 1.39, "C3–H4": 1.1, "C3–H5": 1.09}, "bader_charge_e": -0.87, "bader_charges_e": {"C1": -0.82, "H2": -0.03, "C3": -0.09, "H4": 0.03, "H5": 0.04}, "work_function_eV": {"clean": 5.05, "with_it": 4.79}, "d_band_centre_of_the_bonded_atoms_when_clean_eV": -1.61, "largest_move_of_a_slab_atom_Å": 0.24, "wavenumbers_cm-1": "669i 188 226 338 354 468 507 688 890 1002 1296 1450 1858 2993 3068", "structure_Å": "C1 0.00 0.00 1.26; H2 1.44 0.85 1.58; C3 0.01 -1.08 2.14; H4 0.94 -1.43 2.61; H5 -0.91 -1.37 2.66; Al(s) -1.31 0.89 0.12; Rh(s) -0.13 -1.70 -0.09; Rh(s) 1.54 0.67 -0.04"}}, "run_times": ["a search for a fragment's poses with the learned potential PET-MAD (69 atoms): 73 s on 16 vCPUs (AMD EPYC).", "a search for a step's saddles with the learned potential PET-MAD (69 atoms): 759 s on 16 vCPUs (Intel Xeon).", "rev-vdW-DF2 search for a saddle and its ends in our DFT code, with the learned potential PET-MAD choosing the steps (69 atoms): 339 s on 16 vCPUs (AMD EPYC).", "rev-vdW-DF2 relaxation of a slab in our DFT code (64 atoms): 21 s on 16 vCPUs (AMD EPYC).", "rev-vdW-DF2 single point on a slab in our DFT code, with a search for lower electronic states, 3 runs (64 to 69 atoms): 12 to 264 s each on 16 vCPUs (AMD EPYC).", "r²SCAN+rVV10 single point on a slab in our DFT code, with a search for lower electronic states, 2 runs (64 to 69 atoms): 55 to 125 s each on 16 vCPUs (AMD EPYC).", "optB88-vdW single point on a slab in our DFT code, with a search for lower electronic states, 2 runs (64 to 69 atoms): 19 to 87 s each on 16 vCPUs (AMD EPYC, Intel Xeon).", "RPBE single point on a slab in our DFT code, with a search for lower electronic states, 2 runs (64 to 69 atoms): 16 to 73 s each on 16 vCPUs (AMD EPYC, Intel Xeon).", "searches for saddles and their ends with a learned potential, and not DFT (69 atoms): 18 s on one shared H100.", "rev-vdW-DF2 force constants of an adsorbate by finite differences in our DFT code (69 atoms): 376 s on 16 vCPUs (Intel Xeon)."]}